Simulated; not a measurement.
{"formula": "Mo2Rh6Pt", "space_group": "C2/m", "property": "optical response and colour of a metal", "method": {"name": "r²SCAN", "program": "dft", "known_error": "In our tests on 21 metals, its reflectance near 633 nm missed the measured one by 4 percentage points in the median, but by 19 to 28 in copper, TiN and AuAl₂, and in an earlier test by 38 in VN."}, "notes": ["The spectrum is that of independent particles, without local fields or spin–orbit coupling. The free electrons' damping isn't calculated, but taken as 0.1 eV. The transitions between bands are smeared by 0.1 eV, and their lifetimes, which would smooth peaks and dips, are left out.", "A reflectance is a flat surface's at normal incidence, and the colour is that of its mirror reflection in daylight. They and ε are means over polarisations. The film is free-standing and has that mean ε, and the sunlight is AM1.5G. The sphere is far smaller than the wavelength, and a value for a range is a mean over photon energy.", "The lowest plasmon is taken as the first energy at which ε₁ rises through zero with an ε₂ under 2, or under 5 if that zero is sharp. The strongest peak of energy loss can lie far higher. Over 8 eV ε₁ often grazes zero, so the plasmon can be many eV wide, and another zero could have counted. Its energy hasn't been tested against measurement."], "values": {"unscreened_plasma_energy_of_free_electrons_eV": 4.02, "least_unscreened_plasma_energy_over_polarisations_eV": 3.76, "polarisation_of_plasmon_and_onset": "none, as they are those of the mean ε", "lowest_plasmon_eV": 9.58, "interband_onset_eV": null, "reflectance_percent": {"450 nm": 72, "550 nm": 72, "633 nm": 72, "650 nm": 71}, "permittivity_at_633_nm": {"ε1": -13, "ε2": 51}, "interband_ε2": {"0.5 eV": 209, "0.75 eV": 130, "1 eV": 78, "1.25 eV": 68, "1.5 eV": 59, "2 eV": 50, "3 eV": 26, "5 eV": 5.7}, "plasmonic_quality_−ε1/ε2_at_633_nm": 0.26, "colour_CIELAB": {"L*": 88, "a*": 0, "b*": 0, "C*": 0}, "sunlight_absorbed_by_an_opaque_piece_percent": 26, "daylight_through_a_10_nm_film_percent": 7, "width_of_hyperbolic_range_eV": 0.0, "absorption_of_a_small_sphere_in_water_um2_per_um3": {"400 to 700 nm": 6.2, "700 to 1350 nm": 2.2}, "mean_interband_ε2_from_800_to_2500_nm": 99}, "structure": {"cell": {"a": 8.574, "b": 3.861, "c": 8.122, "beta": 108.04}, "sites": [["Mo", "4i", 0.3257, 0, 0.7721], ["Rh", "4i", 0.0026, 0, 0.6681], ["Rh", "4i", 0.3314, 0, 0.4481], ["Rh", "4i", 0.3326, 0, 0.1132], ["Pt", "2a", 0, 0, 0]], "relaxed_in": "r²SCAN", "starting_structure": "a calculated one from the Alexandria database"}, "ground_state": {"method": "r²SCAN", "program": "dft", "energy_above_hull_meV_per_atom": 58, "magnetic_order": "none"}, "notes_on_the_results": {"notes": ["The free electrons' plasma energy is 4.02 eV (4.1 at 29° from a, 4.1 along b and 3.8 at 11° from c). With the transitions between bands, the lowest plasmon lies at 9.58 eV, where the mean ε₁ rises through zero and ε₂, with the free electrons' part, is 1.7.", "The mean ε₂ of the transitions between bands is already over 1 at 0.3 eV, the lowest energy that is looked at, so no onset is given. A clear window, in which it stays under 1 just above the plasmon, is looked for only where the plasmon lies under 5 eV.", "The absorption of a small sphere of it in water has no strong, clear peak between 0.5 and 5 eV, but rises to 55 μm² per μm³ by 5 eV. The sphere's plasmon needs ε₁ near −3.5 and a small ε₂."]}, "run_times": {"this_property": ["r²SCAN single point with independent-particle optics (9 atoms, 576 k-points, 144-point k-mesh for the optics, 161 bands, k·p interpolation between the k-points): 58 s on 16 vCPUs (AMD EPYC)."]}}